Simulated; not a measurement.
{"formula": "TaS2", "space_group": "P6_3/mmc", "property": "magnetic ordering temperature, exchange couplings and magnons", "method": {"name": "r²SCAN linear response, with a classical Monte Carlo", "program": "The DFT code and UppASD 6.0.2"}, "notes": ["The spins are turned slightly, with all the electrons free to relax, and the energy is mapped on E = −Σ J e·e over pairs of unit vectors, so a positive J favours parallel spins.", "The model leaves out anisotropy, which can hold a collinear order against a small gain.", "The Curie–Weiss temperature is much rougher than an ordering temperature, and can have the wrong sign where couplings compete.", "A coupling's neighbours are the number of such pairs that an atom of its first site has, on average.", "The values leave out spin–orbit coupling.", "The remaining notes are on the crystal's structure and ground state.", "The magnetic orders were compared without spin–orbit coupling, which is strong on Ta, and can change which is lowest."], "caution": "Some of these results are doubtful; see the notes after them.", "structure": {"cell": {"a": 3.326, "c": 13.351}, "sites": [["Ta", "2c", "1/3", "2/3", 0.25], ["S", "4e", 0, 0, 0.1334]], "relaxed_in": "r²SCAN+rVV10", "starting_structure": "a calculated one from the Materials Project"}, "values": {"curie_temperature_K": null, "mean_field_temperature_K": null, "curie_weiss_temperature_K": 158, "model_keeps_the_order": false, "magnon_bandwidth_meV": null, "mean_spins_with_what_they_induce_μB": {"Ta": 0.7}, "chief_couplings": [{"pair": "Ta–Ta", "distance_Å": 3.33, "neighbours": 6, "J_meV": 24.3}, {"pair": "Ta–Ta", "distance_Å": 5.76, "neighbours": 6, "J_meV": -20.0}, {"pair": "Ta–Ta", "distance_Å": 6.65, "neighbours": 6, "J_meV": -2.2}, {"pair": "Ta–Ta", "distance_Å": 8.39, "neighbours": 12, "J_meV": -0.26}, {"pair": "Ta–Ta", "distance_Å": 9.98, "neighbours": 6, "J_meV": 5.4}, {"pair": "Ta–Ta", "distance_Å": 11.99, "neighbours": 12, "J_meV": 1.2}]}, "ground_state": {"method": "r²SCAN+rVV10", "program": "dft", "energy_above_hull_meV_per_atom": null, "magnetic_order": "ferromagnetic", "kind_of_order_is_decided_in_this_method": false}, "notes_on_the_results": {"notes": ["In this calculation it is a metal.", "All of one atom's couplings add up to: Ta +40.7 meV. The model fades them out between 12 and 24 Å, and each sum is of the faded ones, though the chief couplings are given whole. Couplings that aren't listed change these sums markedly.", "Cooled in UppASD, the model ends in a spiral or canted state, 40 meV per spin below this order. That gain is 66.4% of the cooled state's energy. In that state the Ta–Ta pairs at 3.33 Å that are parallel in this order have a mean cosine of +0.19, and the Ta–Ta pairs at 5.76 Å that are parallel in this order have a mean cosine of −0.45.", "In a classical Monte Carlo (UppASD) the cooled state orders at 225 K, against 464 K in mean field. Since that state isn't the collinear order that was calculated, neither of its temperatures is given as a value. Couplings from small turns may not hold so far from the calculated order, so they suggest only that turning some spins would lower it. In one direction its order has next to no stiffness, since its layers or chains are hardly coupled or since couplings cancel, and a lone layer or chain of such spins never quite orders. So the Monte Carlo's figure is only an estimate: the temperature at which the order spreads across the finite sample that was simulated, or across one of its layers. Whether and where the real crystal orders would depend on its anisotropy and on quantum fluctuations, which are left out.", "The response is on a k-mesh of 900 points, with a smearing of 0.1 eV.", "A metal's distant couplings converge slowly. In our test on 142 metals of up to 16 atoms, by the force theorem, a k-mesh 1.5 times as fine, with the couplings faded out by 36 Å, changed the mean-field temperature by a median 1%. It changed those stiffnesses and magnon speeds that we would give as values by a median 3%, and one in ten by over 14%, and it reversed the order's stability against small turns in 9 of the metals.", "The remaining notes are on the crystal's structure and ground state.", "The energy above the hull isn't given, since it didn't pass our checks.", "The crystal's relaxation moved far from the starting structure.", "The magnetic order is undecided, since the lowest states are too close to rank with confidence. DFT often gives a metal weak moments that the real one lacks, so this one's may not be real.", "Spin–orbit coupling takes the ground state's largest spin moment from 0.31 to 0.18 μB."]}, "run_times": {"this_property": ["r²SCAN single point (6 atoms, 128 k-points, spin-polarised, light settings): 6 s on 4 vCPUs (AMD EPYC).", "r²SCAN single point with exchange couplings (6 atoms, 900 k-points, spin-polarised): 5.7 min on 8 vCPUs (Intel Xeon).", "UppASD, classical Heisenberg Monte Carlo temperature scan with the model's ground state (2 spins and 896 couplings per cell, supercells of some thousands of spins): 29 min on 2 vCPUs (AMD EPYC).", "Together these used 1.7 vCPU-hours."]}}